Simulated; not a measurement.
{"formula": "La8CoRuPd2", "space_group": "P2/m", "property": "electric field gradients and quadrupole couplings", "method": {"name": "r²SCAN", "program": "our DFT code", "known_error": "In our tests on 74 crystals, 83 quadrupole couplings of various elements lay typically 10% from the measured ones, and within 25% four times in five, though small ones can be far off."}, "notes": ["The gradients are for atoms at rest. Vzz is the tensor's principal value of largest size. A coupling is the size of eQVzz/h, for the isotope's tabulated quadrupole moment Q (Stone, IAEA, INDC(NDS)-0833, 2021). A site's number counts its element's sites in the structure's order.", "The gradient at Pd is what is left of large parts that cancel. In our repeats of gradients over 0.3 × 10²¹ V/m² that passed our other checks, our DFT code's and VASP's sizes differed by over a quarter at 3 of 36 sites of Pd and 12 of 55 of Pt.", "The remaining notes are on the crystal's structure and ground state.", "r²SCAN puts the magnetic metals Cr, Fe and Co too low in energy beside many of their compounds, so one that has been made can seem unstable, most of all where that element is among its competing phases."], "caution": "Some of these results are doubtful; see the notes after them.", "structure": {"cell": {"a": 6.69, "b": 8.568, "c": 6.857, "beta": 92.91}, "sites": [["La", "2m", 0.3171, 0, 0.2353], ["La", "2n", 0.3386, 0.5, 0.2545], ["La", "4o", 0.1647, 0.2514, 0.7814], ["Co", "1a", 0, 0, 0], ["Ru", "1b", 0, 0.5, 0], ["Pd", "2l", 0.5, 0.2428, 0.5]], "relaxed_in": "r²SCAN", "starting_structure": "a calculated one from the Alexandria database"}, "values": {"sites": {"La1": {"Vzz_1e21_V_per_m2": 6.1, "asymmetry": 0.78, "isotope": "139La", "quadrupole_coupling_size_MHz": 30.4, "highest_NQR_line_MHz": 6.09}, "La2": {"Vzz_1e21_V_per_m2": 7.4, "asymmetry": 0.52, "isotope": "139La", "quadrupole_coupling_size_MHz": 36.8, "highest_NQR_line_MHz": 7.68}, "La3": {"Vzz_1e21_V_per_m2": 7.58, "asymmetry": 0.57, "isotope": "139La", "quadrupole_coupling_size_MHz": 37.7, "highest_NQR_line_MHz": 7.81}, "Co": {"Vzz_1e21_V_per_m2": 10.0, "asymmetry": 0.05, "Vzz_axis": "towards a neighbouring La", "isotope": "59Co", "quadrupole_coupling_size_MHz": 102, "highest_NQR_line_MHz": 21.9}, "Ru": {"Vzz_1e21_V_per_m2": -4.01, "asymmetry": 0.18, "isotope": "101Ru", "quadrupole_coupling_size_MHz": 44.6, "highest_NQR_line_MHz": 13.3}, "Pd": {"Vzz_1e21_V_per_m2": -4.31, "asymmetry": 0.62, "isotope": "105Pd", "quadrupole_coupling_size_MHz": 68.8, "highest_NQR_line_MHz": 19.4}}}, "ground_state": {"method": "r²SCAN", "program": "our DFT code", "energy_above_hull_meV_per_atom": 93, "magnetic_order": "none"}, "notes_on_the_results": {"notes": ["By Löwdin's projections, Co's d orbitals hold 7.97 electrons, and dxy + dx²−y² − (dxz + dyz)/2 − dz² is +0.10, with z along the axis of Vzz. These counts move charge from anions to cations, so they compare only between sites with like neighbours, and to about 0.03 electron. A positive imbalance makes Vzz more positive, but uneven p orbitals, which aren't counted, often outweigh it.", "At La1, La2, La3, Ru and Pd, a coarser mesh of k-points may change the gradient by up to a quarter, or by 0.04 × 10²¹ V/m² where it is small.", "The remaining notes are on the crystal's structure and ground state.", "Started from a learned potential's guess instead, DFT relaxes the crystal into another form, with space group P2/m and 31.44 Å³ per atom, which is 6 meV per atom lower, and which the energy above the hull doesn't count."]}, "run_times": {"this_property": ["Our DFT code, r²SCAN single point with electric field gradients, 2 runs (12 atoms): 21 s (240 k-points) and 44 s (490 k-points) on 16 vCPUs (AMD EPYC).", "Our DFT code, r²SCAN single point (12 atoms, 240 k-points): 26 s on 16 vCPUs (AMD EPYC).", "Together these used 24 vCPU-minutes."]}}